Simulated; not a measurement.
{"layers_of": "HCOO", "formula": "CHO2", "series": "Only the coverage changes.", "face": "Ni(111)", "about": "Part of a network of reactions for the thermal atomic layer deposition of Ni on itself. The slab was cut from the crystal at rev-vdW-DF2's lattice (a = 3.497 Å), and is 6.1 Å thick, with its lowest 50% of atoms held. It's a magnet in rev-vdW-DF2, with up to 0.7 μB on an atom, and the learned potentials that proposed its structures take no spin. In rev-vdW-DF2's tests of this slab with Cl, CO and an adatom, a finer k-mesh than the energies' moved an energy of adsorption by up to 0.01 eV (0.8%), a wider cell (where the site was the same) by 0.007 eV (0.4%), and more held layers by 0.01 eV (0.6%), where the percentages are of those energies' mean size. r²SCAN+rVV10 makes the clean slab a stronger magnet than rev-vdW-DF2 does (0.81 μB an atom against 0.65), and can stand apart on it: counted from CH₄ and H₂, it puts a C atom 0.48 eV higher, against at most 0.13 on the pure metals without spin.", "method": "Plane-wave PAW DFT in our DFT code. rev-vdW-DF2 made the structures and vibrations, from starts that learned potentials proposed, and r²SCAN+rVV10, optB88-vdW and RPBE are single points on those structures. optB88-vdW is close kin to rev-vdW-DF2, so their agreement shows little. RPBE has no dispersion, so it binds large fragments too weakly, to the slab and to each other. A star marks what is adsorbed. Energies are electronic, with no zero-point energy unless they say so. PET-MAD ran with D3 dispersion. The slab is Ni64, with its lowest 32 atoms held, in a cell of 0.85 nm² by 22.5 Å, with a dipole correction. Its k-mesh is 2×2 shifted for structures and 3×3 shifted for energies, which are extrapolated from a Gaussian smearing of 0.2 eV. Each energy had a search for lower electronic states. rev-vdW-DF2's also tested for a magnet, and the other methods have spin only where it found one. Each layer is the lowest that was found with every copy whole and touching the slab, and with no atom of the slab over about 1.8 Å from its site. It has to repeat with the cell, so an order that doesn't fit is missed. Copies may not come within bonding distance, of about 1.25 single bonds, except by metal, Si or B atoms, or as bare P. Nothing here tests a layer against breaking up, or against a compound of the film.", "known_errors": ["Against 9 binding energies of H, O and small molecules on Ru, Rh and Ir, derived from measurements, the mean absolute error was 0.33 eV (29% of the mean size) in rev-vdW-DF2, 0.49 (43%) in r²SCAN+rVV10, 0.33 (29%) in optB88-vdW and 0.29 (25%) in RPBE. In rev-vdW-DF2, all of them were too strong. RPBE's error is mostly that of NH₃ and two alkanes, which it binds too weakly or not at all. In rev-vdW-DF2, 7 differences between them of over 0.2 eV (0.61 on average) were 25% off, and 100% had the right sign. So rev-vdW-DF2 missed our pass mark (0.2 eV and 25%, with differences under 50% off and 85% right in sign). Trends between faces are barely tested. No measured case had a halogen, a precursor or a large ligand, or was on Mo or a compound.", "Against the 7 densest layers seen in vacuum on Ru and Rh, the mean absolute error was 0.10 of a layer (17% of the mean size) in rev-vdW-DF2, 0.14 (23%) in r²SCAN+rVV10, 0.10 (17%) in optB88-vdW and 0.08 (14%) in RPBE. Ours end where one more molecule binds by under 30 kT, partly at assumed temperatures, and Cl's and Br's were 56% and 31% too dense in rev-vdW-DF2, though slow sticking may limit the measured ones. Against 2 measured falls of binding with coverage on Ru, the mean absolute error was 0.18 eV (41% of the mean size) in rev-vdW-DF2, 0.15 (34%) in r²SCAN+rVV10, 0.18 (40%) in optB88-vdW and 0.07 (16%) in RPBE. So rev-vdW-DF2 met our pass mark (20% in the layers, and 0.2 eV and 50% in the falls). No measured case was of a large ligand, or on Mo or a compound.", "For 42 random fragments and faces, a search twice as long from another seed differed by 0.010 eV a copy on average over 216 counts (4% of their mean change with coverage), and 0.24 at worst, where no atom of the slab had moved by over 0.8 Å. Where one had, it was 0.037 eV a copy on average over 69 counts (11% of their mean change with coverage), and 0.23 at worst.", "In 54 random cases with no spin in the narrower cells, VASP's r²SCAN+rVV10 gave the changes in a copy's mean energy with coverage within 0.011 eV of this program's on average (2.4% of their mean size), and 0.05 eV at worst."], "search": "At each count the learned potential PET-MAD began 48 to 96 relaxations, of ordered and random arrangements and of changes to the lowest. Another learned potential also ranked the lowest, with short anneals. DFT relaxed up to 4 of each count, and a lower one may exist.", "reaction": "2 H2O(g) + CH4(g) → HCOO* + 3.5 H2(g)", "how_to_read": "A further copy's energy is the mean for those added since the row before. Structures have z from the clean slab's highest atom, and leave out H. Distances between copies leave out H. Only the last listed copy vibrates, with everything else still, and it needn't be a typical one.", "clean_face_in_rev-vdW-DF2": {"sides_Å": [[9.89, 0.0], [-4.95, 8.57]], "repeats_of_its_smallest_cell": 16, "work_function_eV": 5.33, "highest_atoms_Å": "Ni 1.24 0.71 -2.00; Ni 0.00 2.85 -2.00; Ni -1.23 5.00 -2.00; Ni -2.47 7.14 -2.00; Ni 3.71 0.71 -2.00; Ni 2.48 2.85 -2.00; Ni 1.24 4.99 -2.00; Ni 0.00 7.14 -2.00; Ni 6.18 0.71 -2.00; Ni 4.95 2.85 -2.00; Ni 3.71 4.99 -2.00; Ni 2.48 7.14 -2.00; Ni 8.66 0.71 -2.00; Ni 7.42 2.85 -2.00; Ni 6.18 4.99 -2.00; Ni 4.95 7.14 -2.00; Ni 0.00 0.00 0.00; Ni -1.23 2.14 0.00; Ni -2.47 4.28 0.00; Ni -3.71 6.42 0.00; Ni 2.47 0.00 0.00; Ni 1.24 2.14 0.00; Ni 0.00 4.28 0.00; Ni -1.23 6.42 0.00; Ni 4.95 0.00 0.00; Ni 3.71 2.14 0.00; Ni 2.47 4.28 0.00; Ni 1.24 6.42 0.00; Ni 7.42 0.00 0.00; Ni 6.18 2.14 0.00; Ni 4.95 4.28 0.00; Ni 3.71 6.42 0.00"}, "layers": [{"copies": 1, "per_nm²": 1.2, "each_further_copy_eV": {"rev-vdW-DF2": 1.13, "r²SCAN+rVV10": 1.02, "optB88-vdW": 0.95, "RPBE": 1.95, "range": "1.00 eV, 79% of their mean size (0.18 eV without RPBE)", "signs": "agree"}, "in_rev-vdW-DF2": {"copies_by_their_bonds": {"O to 1 Ni (×2)": 1}, "bonds_to_the_slab_Å": {"O–Ni": "1.94"}, "mean_bader_charge_e": -0.59, "work_function_eV": 5.04, "moment_of_the_cell_μB": {"clean": 41.45, "with_it": 41.65}, "largest_move_of_a_slab_atom_Å": 0.12, "the_last_copy's_wavenumbers_cm-1": "76 102 117 318 320 334 748 963 1301 1317 1492 2951", "structure_Å": "O 0.06 4.20 2.06; C 0.63 3.21 2.62; O 1.19 2.23 2.06"}}, {"copies": 2, "per_nm²": 2.4, "each_further_copy_eV": {"rev-vdW-DF2": 1.11, "r²SCAN+rVV10": 0.99, "optB88-vdW": 0.93, "RPBE": 1.94, "range": "1.01 eV, 81% of their mean size (0.18 eV without RPBE)", "signs": "agree"}, "mean_of_all_copies_eV": {"rev-vdW-DF2": 1.12, "r²SCAN+rVV10": 1.0, "optB88-vdW": 0.94, "RPBE": 1.94}, "in_rev-vdW-DF2": {"copies_by_their_bonds": {"O to 1 Ni (×2)": 2}, "bonds_to_the_slab_Å": {"O–Ni": "1.95"}, "to_the_nearest_other_copy_Å": "4.21", "mean_bader_charge_e": -0.6, "work_function_eV": 4.8, "moment_of_the_cell_μB": {"clean": 41.45, "with_it": 41.83}, "largest_move_of_a_slab_atom_Å": 0.12, "the_last_copy's_wavenumbers_cm-1": "73 102 117 315 319 331 748 962 1300 1317 1494 2946", "structure_Å": "O -0.01 4.39 2.06; C -0.61 5.36 2.62; O -1.20 6.32 2.06; O 3.75 6.33 2.06; C 4.35 5.37 2.62; O 4.94 4.40 2.06"}}, {"copies": 3, "per_nm²": 3.5, "each_further_copy_eV": {"rev-vdW-DF2": 1.13, "r²SCAN+rVV10": 0.99, "optB88-vdW": 0.94, "RPBE": 2.08, "range": "1.14 eV, 89% of their mean size (0.19 eV without RPBE)", "signs": "agree"}, "mean_of_all_copies_eV": {"rev-vdW-DF2": 1.12, "r²SCAN+rVV10": 1.0, "optB88-vdW": 0.94, "RPBE": 1.99}, "in_rev-vdW-DF2": {"copies_by_their_bonds": {"O to 1 Ni (×2)": 3}, "bonds_to_the_slab_Å": {"O–Ni": "1.94 to 1.95"}, "to_the_nearest_other_copy_Å": "2.94", "mean_bader_charge_e": -0.59, "work_function_eV": 4.59, "moment_of_the_cell_μB": {"clean": 41.45, "with_it": 42.1}, "largest_move_of_a_slab_atom_Å": 0.11, "the_last_copy's_wavenumbers_cm-1": "78 113 125 313 316 329 749 960 1301 1316 1496 2943", "structure_Å": "O 2.47 0.10 2.05; C 1.79 1.01 2.60; O 1.13 1.93 2.03; O 2.59 4.48 2.03; C 1.87 5.35 2.59; O 1.14 6.22 2.03; O 7.55 0.21 2.04; C 6.90 1.13 2.61; O 6.22 2.04 2.05"}}, {"copies": 4, "per_nm²": 4.7, "each_further_copy_eV": {"rev-vdW-DF2": 1.1, "r²SCAN+rVV10": 0.94, "optB88-vdW": 0.9, "RPBE": 2.06, "range": "1.16 eV, 93% of their mean size (0.20 eV without RPBE)", "signs": "agree"}, "mean_of_all_copies_eV": {"rev-vdW-DF2": 1.12, "r²SCAN+rVV10": 0.99, "optB88-vdW": 0.93, "RPBE": 2.01}, "in_rev-vdW-DF2": {"copies_by_their_bonds": {"O to 1 Ni (×2)": 4}, "bonds_to_the_slab_Å": {"O–Ni": "1.95"}, "to_the_nearest_other_copy_Å": "2.95", "mean_bader_charge_e": -0.59, "work_function_eV": 4.41, "moment_of_the_cell_μB": {"clean": 41.45, "with_it": 42.3}, "largest_move_of_a_slab_atom_Å": 0.1, "the_last_copy's_wavenumbers_cm-1": "89 120 132 311 312 326 749 959 1303 1315 1497 2942", "structure_Å": "O 2.60 0.20 2.03; C 1.86 1.06 2.59; O 1.13 1.92 2.03; O 2.61 4.49 2.02; C 1.88 5.36 2.59; O 1.14 6.22 2.03; O 7.56 0.21 2.02; C 6.83 1.07 2.59; O 6.08 1.93 2.03; O 7.55 4.48 2.02; C 6.81 5.34 2.59; O 6.07 6.20 2.02"}}, {"copies": 5, "per_nm²": 5.9, "each_further_copy_eV": {"rev-vdW-DF2": 1.53, "r²SCAN+rVV10": 1.23, "optB88-vdW": 1.33, "RPBE": 2.92, "range": "1.69 eV, 96% of their mean size (0.30 eV without RPBE)", "signs": "agree"}, "mean_of_all_copies_eV": {"rev-vdW-DF2": 1.2, "r²SCAN+rVV10": 1.03, "optB88-vdW": 1.01, "RPBE": 2.19}, "in_rev-vdW-DF2": {"copies_by_their_bonds": {"O to 1 Ni (×2)": 5}, "bonds_to_the_slab_Å": {"O–Ni": "1.94 to 1.99"}, "to_the_nearest_other_copy_Å": "2.68 to 2.86", "mean_bader_charge_e": -0.57, "work_function_eV": 4.3, "moment_of_the_cell_μB": {"clean": 41.45, "with_it": 42.75}, "largest_move_of_a_slab_atom_Å": 0.12, "the_last_copy's_wavenumbers_cm-1": "151 171 206 307 327 345 755 968 1316 1322 1521 2924", "structure_Å": "O 8.55 1.93 1.98; C 9.00 0.89 2.54; O 9.54 -0.10 1.97; O 4.11 2.42 1.98; C 4.85 1.55 2.53; O 5.38 0.54 1.98; O 0.42 4.24 2.00; C 1.03 5.21 2.55; O 1.56 6.21 1.99; O 5.72 5.98 1.95; C 6.23 4.96 2.50; O 6.95 4.08 1.96; O -2.46 8.54 2.02; C -1.90 7.57 2.60; O -1.32 6.59 2.05"}}, {"copies": 6, "per_nm²": 7.1, "each_further_copy_eV": {"rev-vdW-DF2": 1.46, "r²SCAN+rVV10": 1.23, "optB88-vdW": 1.26, "RPBE": 2.9, "range": "1.67 eV, 98% of their mean size (0.23 eV without RPBE)", "signs": "agree"}, "mean_of_all_copies_eV": {"rev-vdW-DF2": 1.24, "r²SCAN+rVV10": 1.07, "optB88-vdW": 1.05, "RPBE": 2.31}, "in_rev-vdW-DF2": {"copies_by_their_bonds": {"O to 1 Ni (×2)": 6}, "bonds_to_the_slab_Å": {"O–Ni": "1.93 to 1.97"}, "to_the_nearest_other_copy_Å": "2.69", "mean_bader_charge_e": -0.56, "work_function_eV": 4.2, "moment_of_the_cell_μB": {"clean": 41.45, "with_it": 43.17}, "largest_move_of_a_slab_atom_Å": 0.13, "the_last_copy's_wavenumbers_cm-1": "119 134 167 292 310 318 753 959 1312 1317 1510 2927", "structure_Å": "O 5.13 3.70 1.95; C 6.27 3.60 2.50; O 7.39 3.75 1.94; O 7.45 0.53 1.93; C 8.57 0.70 2.48; O 9.71 0.60 1.94; O 6.08 6.46 2.01; C 4.95 6.43 2.57; O 3.82 6.40 2.01; O 1.14 6.46 2.00; C 0.01 6.43 2.57; O -1.12 6.40 2.01; O 0.18 3.70 1.95; C 1.32 3.60 2.50; O 2.44 3.75 1.94; O 2.51 0.53 1.93; C 3.63 0.70 2.48; O 4.77 0.60 1.94"}}, {"copies": 7, "per_nm²": 8.3, "each_further_copy_eV": {"rev-vdW-DF2": 2.24, "r²SCAN+rVV10": 2.07, "optB88-vdW": 2.07, "RPBE": 3.6, "range": "1.53 eV, 61% of their mean size (0.17 eV without RPBE)", "signs": "agree"}, "mean_of_all_copies_eV": {"rev-vdW-DF2": 1.39, "r²SCAN+rVV10": 1.21, "optB88-vdW": 1.2, "RPBE": 2.49}, "in_rev-vdW-DF2": {"copies_by_their_bonds": {"O to 1 Ni (×2)": 5, "O to 3 Ni": 2}, "bonds_to_the_slab_Å": {"O–Ni": "1.91 to 2.15"}, "to_the_nearest_other_copy_Å": "2.42 to 2.69", "mean_bader_charge_e": -0.55, "work_function_eV": 5.01, "moment_of_the_cell_μB": {"clean": 41.45, "with_it": 43.77}, "largest_move_of_a_slab_atom_Å": 0.14, "the_last_copy_is_bonded": "O to 1 Ni (×2)", "the_last_copy's_wavenumbers_cm-1": "171 205 259 331 355 394 765 954 1318 1327 1506 2996", "structure_Å": "O 1.25 2.18 1.94; C 1.79 1.23 2.56; O 2.38 0.25 2.03; O -3.76 6.40 1.90; C -2.66 6.44 2.52; O -1.51 6.46 2.00; O -0.63 10.78 1.94; C -0.05 9.82 2.52; O 0.39 8.77 1.97; O -6.15 7.96 1.38; C -6.27 8.01 2.74; O -5.36 8.25 3.49; O 3.02 4.42 3.56; C 3.92 4.61 2.78; O 3.74 4.77 1.44; O -2.76 3.89 1.99; C -2.15 2.92 2.53; O -1.54 2.00 1.93; O 1.33 6.27 1.92; C 0.70 5.35 2.52; O 0.08 4.40 1.97"}}, {"copies": 8, "per_nm²": 9.4, "each_further_copy_eV": {"rev-vdW-DF2": 3.05, "r²SCAN+rVV10": 2.69, "optB88-vdW": 2.87, "RPBE": 4.47, "range": "1.78 eV, 54% of their mean size (0.36 eV without RPBE)", "signs": "agree"}, "mean_of_all_copies_eV": {"rev-vdW-DF2": 1.59, "r²SCAN+rVV10": 1.39, "optB88-vdW": 1.41, "RPBE": 2.74}, "in_rev-vdW-DF2": {"copies_by_their_bonds": {"O to 3 Ni": 4, "O to 1 Ni (×2)": 4}, "bonds_to_the_slab_Å": {"O–Ni": "1.92 to 2.20"}, "to_the_nearest_other_copy_Å": "2.43 to 2.62", "mean_bader_charge_e": -0.55, "work_function_eV": 5.78, "moment_of_the_cell_μB": {"clean": 41.45, "with_it": 44.52}, "largest_move_of_a_slab_atom_Å": 0.07, "the_last_copy_is_bonded": "O to 1 Ni (×2)", "the_last_copy's_wavenumbers_cm-1": "174 218 284 335 363 413 772 961 1313 1325 1501 3009", "structure_Å": "O -1.09 5.22 1.49; C -0.96 5.21 2.83; O -1.08 6.18 3.55; O 3.85 5.22 1.49; C 3.99 5.21 2.83; O 3.86 6.18 3.55; O 3.79 2.21 1.91; C 4.26 1.20 2.51; O 4.83 0.23 1.95; O -1.16 2.21 1.91; C -0.69 1.20 2.51; O -0.12 0.23 1.95; O 6.34 2.45 3.49; C 6.45 3.42 2.78; O 6.30 3.39 1.43; O 1.32 6.37 1.91; C 1.79 7.39 2.51; O 2.36 8.36 1.95; O 1.39 2.45 3.49; C 1.50 3.41 2.78; O 1.36 3.39 1.43; O 2.36 -0.20 1.95; C 1.79 -1.17 2.51; O 1.32 -2.19 1.91"}}, {"copies": 9, "per_nm²": 10.6, "each_further_copy_eV": {"rev-vdW-DF2": 4.69, "r²SCAN+rVV10": 4.71, "optB88-vdW": 4.51, "RPBE": 6.14, "range": "1.63 eV, 33% of their mean size (0.20 eV without RPBE)", "signs": "agree"}, "mean_of_all_copies_eV": {"rev-vdW-DF2": 1.94, "r²SCAN+rVV10": 1.76, "optB88-vdW": 1.75, "RPBE": 3.12}, "in_rev-vdW-DF2": {"copies_by_their_bonds": {"O to 3 Ni": 3, "O to 1 Ni (×2)": 3, "O to 2 Ni": 2, "O to 1 Ni": 1}, "bonds_to_the_slab_Å": {"O–Ni": "1.86 to 2.13"}, "to_the_nearest_other_copy_Å": "2.32 to 2.56", "mean_bader_charge_e": -0.52, "work_function_eV": 6.8, "moment_of_the_cell_μB": {"clean": 41.45, "with_it": 45.09}, "largest_move_of_a_slab_atom_Å": 0.27, "the_last_copy_is_bonded": "O to 3 Ni", "the_last_copy's_wavenumbers_cm-1": "186 204 208 262 323 370 685 864 1018 1297 1696 2915", "structure_Å": "O -2.36 5.48 1.43; C -2.19 5.41 2.80; O -2.61 4.50 3.47; O 5.25 1.99 1.61; C 5.77 2.24 2.84; O 5.13 2.38 3.85; O -3.90 7.92 1.41; C -4.01 8.05 2.78; O -3.88 7.12 3.53; O 2.29 1.94 1.58; C 2.35 2.32 2.89; O 1.37 2.30 3.61; O 0.96 6.26 1.87; C 1.55 5.34 2.50; O 2.27 4.46 1.96; O 2.11 8.54 1.87; C 2.63 8.32 3.05; O 1.98 7.91 4.00; O 3.87 6.44 1.92; C 4.43 5.46 2.49; O 5.01 4.52 1.88; O -0.26 4.00 1.94; C -0.69 2.96 2.51; O -1.07 1.93 1.88; O -1.63 8.66 3.48; C -0.79 8.25 2.74; O -1.04 8.03 1.39"}}, {"copies": 10, "per_nm²": 11.8, "mean_of_all_copies_eV": {"rev-vdW-DF2": 2.29, "r²SCAN+rVV10": 2.13, "optB88-vdW": 2.1, "RPBE": 3.47}, "in_rev-vdW-DF2": {"copies_by_their_bonds": {"O to 3 Ni": 5, "O to 1 Ni (×2)": 2, "O to 1 Ni": 2, "O to 2 Ni": 1}, "bonds_to_the_slab_Å": {"O–Ni": "1.88 to 2.10"}, "to_the_nearest_other_copy_Å": "2.33 to 2.60", "mean_bader_charge_e": -0.52, "work_function_eV": 7.17, "moment_of_the_cell_μB": {"clean": 41.45, "with_it": 45.93}, "largest_move_of_a_slab_atom_Å": 0.81, "the_last_copy_is_bonded": "O to 1 Ni", "the_last_copy's_wavenumbers_cm-1": "153 158 206 225 288 461 680 1025 1105 1284 1581 3032", "structure_Å": "O -2.30 6.52 3.82; C -1.61 6.45 2.82; O -2.10 6.39 1.57; O 4.65 2.76 1.45; C 4.56 2.89 2.83; O 3.60 2.54 3.46; O 4.91 5.65 1.40; C 4.96 5.62 2.82; O 3.98 5.46 3.49; O -0.17 2.36 3.67; C 0.65 2.12 2.83; O 0.28 1.82 1.51; O 2.43 4.26 1.76; C 1.36 4.46 2.39; O 0.23 4.60 1.84; O 6.41 8.88 4.30; C 5.55 8.12 3.91; O 5.07 7.94 2.68; O 2.22 7.01 1.48; C 2.20 7.10 2.84; O 1.28 6.74 3.53; O 4.86 -0.04 1.79; C 3.78 0.26 2.39; O 2.69 0.50 1.79; O 7.34 1.32 1.38; C 7.34 1.17 2.77; O 6.37 1.23 3.46; O -2.93 3.78 4.24; C -2.22 3.96 3.27; O -2.66 3.84 2.03"}}], "denser_layers": "The search stopped once further copies bound over 3.5 eV more weakly than a lone one on PET-MAD. Beyond 8 in the cell further copies bind over 3.5 eV more weakly than a lone one in rev-vdW-DF2, so those rows are forced packings. A real layer may saturate well before that, or take up more by rebuilding the face further.", "lower_structures": ["In rev-vdW-DF2, with 10 in the cell, a start in which one of the slab's atoms left its site ended 0.15 eV a cell lower, so that layer is at best metastable."], "whether_the_methods_agree_on_further_copies": {"margin_eV": 0.05, "on_each_member's_sign": {"agree": 9, "disagree": 0}, "on_each_pair's_order": {"agree": 29, "disagree": 1, "too_close_to_tell": 6}}, "doubts": ["Some of these results are doubtful; see the notes after them."], "notes_on_the_results": {"doubts": ["The layer of 9 changes the cell's moment by +3.6 μB in rev-vdW-DF2, but by +1.6 in r²SCAN+rVV10, so their magnetic states may differ.", "The layer of 10 changes the cell's moment by +4.5 μB in rev-vdW-DF2, but by +2.3 in r²SCAN+rVV10, so their magnetic states may differ.", "With 10 in the cell, atoms of the slab move by up to 0.8 Å, which the listed structures don't show. So those energies include a lifting of atoms or a rebuilding of the face, which wasn't searched for itself. They can lie several eV a cell above the lowest, so no further copy's energy is listed between such a row and the next."]}, "run_times": ["a search for a fragment's layers with the learned potential PET-MAD (108 atoms): 3,146 s on 16 vCPUs (AMD EPYC).", "anneals by molecular dynamics, and relaxations with a learned potential, and not DFT, 10 runs (68 to 104 atoms): 85 to 147 s each on one shared H100.", "relaxations with a learned potential, and not DFT, 10 runs (68 to 104 atoms): 2 to 5 s each on one shared H100.", "rev-vdW-DF2 relaxation of a slab in our DFT code, 40 runs (64 to 104 atoms): 78 to 793 s each on 16 vCPUs (AMD EPYC, Intel Xeon).", "rev-vdW-DF2 single point on a slab in our DFT code, with a search for lower electronic states, 11 runs (64 to 100 atoms): 145 to 540 s each on 16 vCPUs (AMD EPYC, Intel Xeon).", "r²SCAN+rVV10 single point on a slab in our DFT code, with a search for lower electronic states, 10 runs (64 to 100 atoms): 453 to 2,153 s each on 16 vCPUs (AMD EPYC, Intel Xeon).", "optB88-vdW single point on a slab in our DFT code, with a search for lower electronic states, 10 runs (64 to 100 atoms): 138 to 425 s each on 16 vCPUs (AMD EPYC, Intel Xeon).", "RPBE single point on a slab in our DFT code, with a search for lower electronic states, 10 runs (64 to 100 atoms): 104 to 316 s each on 16 vCPUs (AMD EPYC, Intel Xeon).", "rev-vdW-DF2 force constants of an adsorbate by finite differences in our DFT code, 10 runs (68 to 104 atoms): 409 to 2,103 s each on 16 vCPUs (AMD EPYC, Intel Xeon).", "rev-vdW-DF2 single point on a slab in our DFT code, with a search for lower electronic states (104 atoms): 153 s on 32 vCPUs (Intel Xeon).", "r²SCAN+rVV10 single point on a slab in our DFT code, with a search for lower electronic states (104 atoms): 605 s on 32 vCPUs (Intel Xeon).", "optB88-vdW single point on a slab in our DFT code, with a search for lower electronic states (104 atoms): 433 s on 32 vCPUs (Intel Xeon).", "RPBE single point on a slab in our DFT code, with a search for lower electronic states (104 atoms): 112 s on 32 vCPUs (Intel Xeon)."]}